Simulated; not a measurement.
{"formula": "BeBr2·H2O", "space_group": "Cmc2_1", "property": "refractive index and optical absorption", "method": {"name": "r²SCAN+rVV10 by independent particles, moved to HSE06's gap, without excitons, local fields, phonons or spin–orbit coupling", "program": "dft", "known_error": "In our tests on 54 crystals with direct gaps over 1.2 eV, it missed the refractive index measured below the gap by 3% on average, while Abbe numbers were about a quarter too high, and absorption near the edge was often only half the measured."}, "notes": ["Local fields would lower the index and the absorption most for light polarised perpendicular to its chains.", "The remaining notes are on the crystal's structure and ground state.", "The gap in r²SCAN+rVV10 is typically 20 to 30% too narrow, by our tests."], "values": {"refractive_index_at_long_wavelengths": 1.71, "electronic_permittivity": 2.93, "refractive_index_at_589_nm": 1.74, "refractive_index_at_589_nm_by_polarisation": {"along a": 1.77, "along b": 1.67, "along c": 1.76}, "birefringence_at_long_wavelengths": 0.096, "birefringence_at_589_nm": 0.1, "abbe_number": 44, "onset_of_direct_absorption_at_1_per_μm_eV": 6.08, "onset_above_band_gap_eV": 0.48, "onset_of_direct_absorption_at_10_per_μm_eV": 6.66, "direct_absorption_at_589_nm_per_μm": 0, "efficiency_of_an_ideal_solar_cell_0.5_μm_thick_by_direct_absorption_percent": 0.0}, "structure": {"cell": {"a": 13.322, "b": 6.536, "c": 4.677}, "sites": [["Be", "4a", 0, 0.1444, 0], ["O", "4a", 0, 0.1168, 0.3621], ["H", "8b", 0.0597, 0.184, 0.4619], ["Br", "8b", 0.1364, 0.2644, 0.8457]], "relaxed_in": "r²SCAN+rVV10", "starting_structure": "a calculated one from the Alexandria database"}, "ground_state": {"method": "r²SCAN+rVV10", "program": "dft", "energy_above_hull_meV_per_atom": 59, "magnetic_order": "none"}, "notes_on_the_results": {"notes": ["Every transition is moved up by 0.75 eV, which makes the least direct gap 5.87 eV, as in HSE06. The band gap in HSE06 is 5.60 eV, and without phonons nothing is absorbed between the two.", "The transition across r²SCAN+rVV10's least direct gap, at Γ, is forbidden or nearly so: its Kane energy 2|p|²/m is under 0.01 eV. The first transition at that point whose mean Kane energy is 1 eV or more lies 0.17 eV higher.", "Some polarisation reaches 1 per μm at 6.03 eV, and at 6.42 eV all of them do, a spread of 0.39 eV. By axis, it is first reached at 6.26 eV along a, 6.03 eV along b and 6.42 eV along c.", "Up to 13 eV, the mean ε₂, smoothed by 0.1 eV, has peaks of 5.0 at 8.8 eV and 5.0 at 10.2 eV.", "The onsets share the error of HSE06's gap. In our tests on crystals other than halides to which it gave 4 to 6 eV, HSE06 missed 14 measured band gaps by 0.4 eV on average, nearly always too narrow, and 28 edges of absorption by as much, either way."]}, "run_times": {"this_property": ["HSE06 single point with band energies (12 atoms, 32 k-points, bands at 1 k-point): 22 s on 16 vCPUs (Intel Xeon).", "r²SCAN+rVV10 single point with independent-particle optics (12 atoms, 96 k-points, 48-point k-mesh for the optics, 66 bands, k·p interpolation between the k-points): 30 s on 4 vCPUs (Intel Xeon).", "r²SCAN+rVV10 single point with independent-particle optics (12 atoms, 96 k-points, 1 k-point for the optics, 26 empty bands): 21 s on 4 vCPUs (Intel Xeon).", "Together these used 9.3 vCPU-minutes."]}}